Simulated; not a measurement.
{"formula": "Fe6GaAl", "space_group": "Cmmm", "property": "magnetic ground state among collinear orders", "method": {"name": "r²SCAN", "program": "dft", "known_error": "On metals of V to Ni other than oxides and halides in our tests, it told rightly whether a magnet has a net moment or is an antiferromagnet in 82 of 96, made strong magnets' net moments 14% too large on average, and gave moments to 13 of 22 that have no magnetic order. Its competing phases and elements may have used any of our builds. Put on one zero, their energies agreed within 0.13 meV per atom in nine of ten, but about one magnetic run in fifty ended in another state."}, "notes": ["The moments are spins alone, and a site's is that within a sphere whose radius is about 0.4 of its atom's shortest bond.", "A label such as Fe1 counts that element's sites, in the structure's order.", "Moments that are too large can reverse the polarisation's sign, as they do in iron.", "r²SCAN puts the magnetic metals Cr, Fe and Co too low in energy beside many of their compounds, so one that has been made can seem unstable, most of all where that element is among its competing phases.", "In our tests r²SCAN made most magnetic metals' net moments too large, a few by over half. A weak moment can be several times too large, and even a large one may not be real."], "caution": "Some of these results are doubtful; see the notes after them.", "structure": {"cell": {"a": 7.287, "b": 10.298, "c": 10.297}, "sites": [["Fe", "2a", 0, 0, 0], ["Fe", "2b", 0.5, 0, 0], ["Fe", "2c", 0.5, 0, 0.5], ["Fe", "2d", 0, 0, 0.5], ["Fe", "8n", 0, 0.2503, 0.2499], ["Fe", "16r", 0.2498, 0.1252, 0.375], ["Fe", "16r", 0.2499, 0.3753, 0.125], ["Ga", "4i", 0, 0.2503, 0], ["Ga", "4k", 0, 0, 0.2502], ["Al", "4j", 0, 0.2508, 0.5], ["Al", "4l", 0, 0.5, 0.2506]], "relaxed_in": "r²SCAN", "starting_structure": "a calculated one from the Alexandria database"}, "values": {"magnetic_order": "ferromagnetic", "kind_of_order_is_decided_in_this_method": true, "net_moment_μB_per_formula_unit": 14.47, "magnetisation_T": 1.75, "site_moments_μB": {"Fe1": 2.59, "Fe2": 2.59, "Fe3": 2.58, "Fe4": 2.58, "Fe5": 2.59, "Fe6": 2.59, "Fe7": 2.59, "Ga1": -0.16, "Ga2": -0.16, "Al1": -0.18, "Al2": -0.18}, "spin_polarisation_at_fermi_level_percent": -49, "list_of_orders": [{"order": "parallel spins", "energy_meV_per_magnetic_atom": 0}, {"order": "spins opposed in none of the Fe2–Fe7 pairs at 2.57 Å, none of the Fe1–Fe7 pairs at 2.57 Å, none of the Fe4–Fe6 pairs at 2.58 Å and all of the Fe3–Fe6 pairs at 2.58 Å", "energy_meV_per_magnetic_atom": 47}, {"order": "spins opposed in none of the Fe2–Fe7 pairs at 2.57 Å, all of the Fe1–Fe7 pairs at 2.57 Å, none of the Fe4–Fe6 pairs at 2.58 Å and none of the Fe3–Fe6 pairs at 2.58 Å", "energy_meV_per_magnetic_atom": 47}, {"order": "spins opposed in all of the Fe2–Fe7 pairs at 2.57 Å, none of the Fe1–Fe7 pairs at 2.57 Å, none of the Fe4–Fe6 pairs at 2.58 Å and none of the Fe3–Fe6 pairs at 2.58 Å", "energy_meV_per_magnetic_atom": 47}]}, "ground_state": {"method": "r²SCAN", "program": "dft", "energy_above_hull_meV_per_atom": 7}, "notes_on_the_results": {"notes": ["By their coarse meshes of k-points, the list's energies can be several meV off.", "The polarisation is averaged over about 0.1 eV, and is negative since it favours the minority spin.", "This is the lowest state found from 39 collinear starts. The list's distances and energies, per Fe, are from rougher runs with fewer k-points, on the structure relaxed from parallel spins. With the two compared states relaxed and with the full k-points, the best other state lies 44 meV per Fe higher. The list leaves out further states, from +48 up."]}}